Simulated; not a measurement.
{"step": "NH3* + F* → NH2* + HF*", "face": "C54-TiSi₂(111)", "about": "Part of a network of reactions for the thermal atomic layer deposition of TiSi2 on itself. The slab was cut from the crystal at rev-vdW-DF2's lattice (a = 4.805, b = 8.267, c = 8.541 Å), and is 6.9 Å thick, with its lowest 42% of atoms held and Si outermost. In rev-vdW-DF2 it had the lowest surface energy of 26 endings of 9 low-index faces that aren't polar, each in its smallest cell, at chemical potentials midway between those of the film's equilibria with its two neighbouring solids. In rev-vdW-DF2's tests of this slab with Cl, CO and an adatom, a finer k-mesh than the energies' moved an energy of adsorption by up to 0.01 eV (1.1%), a wider cell (where the site was the same) by 0.006 eV (0.5%), and more held layers by 0.04 eV (3.5%), where the percentages are of those energies' mean size. The film is taken to be this form of the crystal, though it may grow in another, or be amorphous.", "method": "Plane-wave PAW DFT in our DFT code. rev-vdW-DF2 made the structures and vibrations, from starts that learned potentials proposed, and r²SCAN+rVV10, optB88-vdW and RPBE are single points on those structures. optB88-vdW is close kin to rev-vdW-DF2, so their agreement shows little, and RPBE has no dispersion, so it binds large fragments too weakly. A star marks what is adsorbed. Each fragment is alone in its cell on a clean face, where a film that grows is crowded and rough. Energies are electronic, with no zero-point energy unless they say so. The slab is Ti24Si48, with its lowest 30 atoms held, in a cell of 1.36 nm² by 22.5 Å, with a dipole correction. Its k-mesh is 2×2 shifted for structures and 3×3 for energies, which are extrapolated from a Gaussian smearing of 0.2 eV. Each energy had a search for lower electronic states. rev-vdW-DF2's also tested for a magnet, and the other methods have spin only where it found one. Wavenumbers are with the slab held still, so by the reduced mass the stretch of a bond to one of its atoms is too low, by up to about half where that atom is much the lighter. Reactants and products are each at their lowest found, and apart, from runs that aren't among those timed here. Atoms count as bonded within 1.22 times the sum of their covalent radii plus 0.1 Å, and hollows of different stacking aren't told apart.", "search": "The learned potential PET-MAD began 18 scans and 40 guesses with the bonds half made, and refined the lowest, which it also tried at 24 other places. Another learned potential climbed from 32 copies of the lowest tops. DFT tried 4 of the lowest paths, and a lower one may exist. Moves between sites and conformers are taken to be faster than the step. One calculator jumped between all these structures, which is the likely cause of any warning on its trajectory's energy.", "known_errors": ["Against 15 barriers of small molecules on Ru, Rh, Ir and NiAl, derived from measurements (three are those of functionals that match molecular beams, one of them RPBE), the mean absolute error was 0.41 eV (46% of the mean size) in rev-vdW-DF2, 0.50 (55%) in r²SCAN+rVV10, 0.35 (39%) in optB88-vdW and 0.16 (18%) in RPBE. On average rev-vdW-DF2 put the 7 from the gas 0.56 eV (77%) too low, the 5 splittings on the surface 0.29 eV (31%) too low and the 3 recombinations 0.28 eV (22%) too high. In rev-vdW-DF2, 29 differences between them of over 0.2 eV (0.87 on average) were 58% off, and 86% had the right sign. So rev-vdW-DF2 missed our pass mark (0.2 eV and 25%, with differences under 50% off and 85% right in sign). RPBE met it. Trends between faces are barely tested. No measured case had a halogen, a precursor or a large ligand, or was on Mo or a silicide.", "A random 162 steps were searched again on PET-MAD alone, about three times as hard and from another seed. In rev-vdW-DF2 its top was over 0.1 eV lower (about 14% of a typical barrier) in 24, and that much higher in 11. Only 10 of the lower ones were converged saddles that lead to the products, and those were at most 0.5 eV lower.", "As a test of the program alone, VASP made r²SCAN+rVV10 single points on the same structures for 1099 steps of smaller fragments without spin. Its barriers differed from our DFT code's by a mean 0.004 eV (0.6% of their mean size), and by at most 0.03."], "outcome": "The top is a saddle that was converged on DFT's forces, with a negative curvature along its mode. DFT relaxations from its two sides gave the structures before and after it. Those could stop at 0.05 eV/Å, so either may be a shelf and no true minimum.", "top_above_the_reactants_eV": {"rev-vdW-DF2": 0.96, "r²SCAN+rVV10": 1.1, "optB88-vdW": 0.98, "RPBE": 0.89, "range": "0.21 eV, 21% of their mean size (0.14 eV without RPBE)"}, "reaction_energy_eV": {"rev-vdW-DF2": 0.84, "r²SCAN+rVV10": 0.88, "optB88-vdW": 0.9, "RPBE": 0.85, "range": "0.06 eV, 7% of their mean size (0.06 eV without RPBE)", "signs": "agree"}, "rates": {"about": "By transition-state theory, at kT/h over the highest in free energy of the top and the two sides, with no tunnelling, diffusion or count of equivalent paths. Where two fragments meet, a constant is per site, and is to be multiplied by both coverages. The adsorbate's atoms vibrate harmonically on a rigid slab, with imaginary modes and those under 50 cm⁻¹ raised to that, which understates the entropy of what is loosely bound.", "°C": [200, 300, 400], "forward": {"rev-vdW-DF2_zero_point_change_to_the_top_eV": -0.1, "rev-vdW-DF2_prefactor_over_the_top_at_300_°C_per_s": "2.9e+12", "log10_rate_constant_per_s": {"rev-vdW-DF2": [3.3, 4.9, 6.0], "r²SCAN+rVV10": [1.9, 3.7, 5.0], "optB88-vdW": [3.1, 4.8, 5.9], "RPBE": [4.1, 5.5, 6.5], "range": [2.2, 1.8, 1.5], "range_without_RPBE": [1.4, 1.2, 1.0]}}, "backward": {"rev-vdW-DF2_zero_point_change_to_the_top_eV": -0.01, "rev-vdW-DF2_prefactor_over_the_top_at_300_°C_per_s": "3.8e+11", "log10_rate_constant_per_s": {"rev-vdW-DF2": [10.5, 10.6, 10.7], "r²SCAN+rVV10": [9.5, 9.8, 10.0], "optB88-vdW": [11.0, 11.0, 11.0], "RPBE": [11.3, 11.3, 11.3], "range": [1.8, 1.5, 1.3], "range_without_RPBE": [1.5, 1.2, 1.0]}}}, "in_rev-vdW-DF2": {"apart": {"NH3*": "N to 1 Ti", "F*": "F to 1 Si", "HF*": "no bond to the slab", "NH2*": "N to 1 Si and 1 Ti"}, "along_the_path": {"before": {"eV_against_the_top_on_the_structures_mesh": -0.91, "parting_N1–H2_Å": 1.03, "forming_H2–F5_Å": 2.65, "bonded": "N to 1 Si; F to 1 Si"}, "top": {"eV_against_the_top_on_the_structures_mesh": 0.0, "parting_N1–H2_Å": 1.46, "forming_H2–F5_Å": 1.06, "bonded": "N to 1 Si"}, "after": {"eV_against_the_top_on_the_structures_mesh": -0.01, "parting_N1–H2_Å": 1.62, "forming_H2–F5_Å": 0.99, "bonded": "N to 1 Si"}}, "at_the_top": {"bonds_to_the_slab_Å": {"N1–Si(s)": [1.83]}, "own_bonds_Å": {"N1–H3": 1.03, "N1–H4": 1.03, "H2–F5": 1.06}, "bader_charge_e": -0.8, "bader_charges_e": {"N1": -1.41, "H2": 0.64, "H3": 0.37, "H4": 0.37, "F5": -0.77}, "work_function_eV": {"clean": 4.68, "with_it": 4.53}, "largest_move_of_a_slab_atom_Å": 0.38, "wavenumbers_cm-1": "78i 57 116 122 365 403 460 749 799 1222 1242 1516 1719 3344 3429", "structure_Å": "N1 0.00 0.00 1.96; H2 0.97 -1.09 2.02; H3 0.39 0.76 2.52; H4 -0.82 -0.36 2.45; F5 1.65 -1.89 2.12; Si(s) -0.36 0.49 0.23"}}, "run_times": ["a search for a fragment's poses with the learned potential PET-MAD (76 atoms): 162 s on 16 vCPUs (AMD EPYC).", "a search for a step's saddles with the learned potential PET-MAD (77 atoms): 1,570 s on 16 vCPUs (Intel Xeon).", "rev-vdW-DF2 search for a saddle and its ends in our DFT code, with the learned potential PET-MAD choosing the steps, 2 runs (77 atoms): 338 to 782 s each on 16 vCPUs (AMD EPYC).", "rev-vdW-DF2 relaxation of a slab in our DFT code (72 atoms): 25 s on 16 vCPUs (AMD EPYC).", "rev-vdW-DF2 single point on a slab in our DFT code, with a search for lower electronic states, 3 runs (72 to 77 atoms): 15 to 598 s each on 16 vCPUs (AMD EPYC, Intel Xeon).", "r²SCAN+rVV10 single point on a slab in our DFT code, with a search for lower electronic states, 2 runs (72 to 77 atoms): 68 to 88 s each on 16 vCPUs (AMD EPYC).", "optB88-vdW single point on a slab in our DFT code, with a search for lower electronic states, 2 runs (72 to 77 atoms): 23 to 41 s each on 16 vCPUs (AMD EPYC).", "RPBE single point on a slab in our DFT code, with a search for lower electronic states, 2 runs (72 to 77 atoms): 26 to 31 s each on 16 vCPUs (AMD EPYC).", "searches for saddles and their ends with a learned potential, and not DFT (77 atoms): 30 s on one shared H100.", "rev-vdW-DF2 force constants of an adsorbate by finite differences in our DFT code (77 atoms): 571 s on 16 vCPUs (AMD EPYC)."]}